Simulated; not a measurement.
{"formula": "HfTa2Se4S2", "space_group": "Pm", "property": "electric field gradients and quadrupole couplings", "method": {"name": "r²SCAN+rVV10", "program": "dft", "known_error": "In our tests on 74 crystals, none a known magnet or with a U, 83 quadrupole couplings lay typically 10% from the measured ones, but small ones can be far off, and in four salts with nearly degenerate d orbitals Fe's Mössbauer splittings were mostly 1.6 to 3 times too large."}, "notes": ["The gradients are for atoms at rest. Vzz is the tensor's principal value of largest size. A coupling is the size of eQVzz/h, for the isotope's tabulated quadrupole moment Q (Stone, IAEA, INDC(NDS)-0833, 2021). A site's number counts its element's sites in the structure's order.", "Spin–orbit coupling is left out, which can move the gradients at and beside Hf and Ta. In our tests it moved some heavy elements' by next to nothing, and Bi's in Bi₂Se₃ by over half.", "The gradients are those of the magnetic state, whose order, uneven filling of the orbitals or slight distortion can give a site a gradient or an asymmetry that the structure's symmetry forbids. Where it makes a site's atoms differ, the largest is given. An NQR line leaves out the hyperfine field of that order, which would split it.", "The remaining notes are on the crystal's structure and ground state.", "The magnetic orders were compared without spin–orbit coupling, which is strong on Ta, and can change which is lowest."], "caution": "The crystal's structure or ground state is in some doubt; see the notes after the results.", "structure": {"cell": {"a": 6.014, "b": 3.478, "c": 19.351, "beta": 96.03}, "sites": [["Hf", "1a", 0, 0, 0], ["Hf", "1b", 0.5003, 0.5, 0.0008], ["Ta", "1a", 0.2203, 0, 0.6696], ["Ta", "1a", 0.7779, 0, 0.3304], ["Ta", "1b", 0.2805, 0.5, 0.3304], ["Ta", "1b", 0.7226, 0.5, 0.6696], ["Se", "1a", 0.0827, 0, 0.2446], ["Se", "1a", 0.1405, 0, 0.4163], ["Se", "1a", 0.8596, 0, 0.5829], ["Se", "1a", 0.9181, 0, 0.7561], ["Se", "1b", 0.3599, 0.5, 0.5836], ["Se", "1b", 0.418, 0.5, 0.7554], ["Se", "1b", 0.5826, 0.5, 0.2438], ["Se", "1b", 0.641, 0.5, 0.4171], ["S", "1a", 0.6388, 0, 0.919], ["S", "1a", 0.6947, 0, 0.0819], ["S", "1b", 0.1398, 0.5, 0.9187], ["S", "1b", 0.1936, 0.5, 0.0816]], "relaxed_in": "r²SCAN+rVV10", "starting_structure": "a calculated one from the Alexandria database"}, "values": {"sites": {"Hf1": {"Vzz_1e21_V_per_m2": -21.5, "asymmetry": 0.0, "isotope": "177Hf", "quadrupole_coupling_size_MHz": 1754, "highest_NQR_line_MHz": 376}, "Hf2": {"Vzz_1e21_V_per_m2": -21.5, "asymmetry": 0.0, "isotope": "177Hf", "quadrupole_coupling_size_MHz": 1752, "highest_NQR_line_MHz": 375}, "Ta1": {"Vzz_1e21_V_per_m2": -17.5, "asymmetry": 0.09, "isotope": "181Ta", "quadrupole_coupling_size_MHz": 1341, "highest_NQR_line_MHz": 287}, "Ta2": {"Vzz_1e21_V_per_m2": -18.4, "asymmetry": 0.05, "isotope": "181Ta", "quadrupole_coupling_size_MHz": 1412, "highest_NQR_line_MHz": 302}, "Ta3": {"Vzz_1e21_V_per_m2": -17.4, "asymmetry": 0.1, "isotope": "181Ta", "quadrupole_coupling_size_MHz": 1330, "highest_NQR_line_MHz": 285}, "Ta4": {"Vzz_1e21_V_per_m2": -18.3, "asymmetry": 0.04, "isotope": "181Ta", "quadrupole_coupling_size_MHz": 1403, "highest_NQR_line_MHz": 301}, "Se1": {"Vzz_1e21_V_per_m2": -6.72, "asymmetry": 0.04}, "Se2": {"Vzz_1e21_V_per_m2": -6.66, "asymmetry": 0.03}, "Se3": {"Vzz_1e21_V_per_m2": -6.89, "asymmetry": 0.03}, "Se4": {"Vzz_1e21_V_per_m2": -7.29, "asymmetry": 0.03}, "Se5": {"Vzz_1e21_V_per_m2": -6.79, "asymmetry": 0.03}, "Se6": {"Vzz_1e21_V_per_m2": -6.94, "asymmetry": 0.04}, "Se7": {"Vzz_1e21_V_per_m2": -6.91, "asymmetry": 0.01}, "Se8": {"Vzz_1e21_V_per_m2": -6.85, "asymmetry": 0.03}, "S1": {"Vzz_1e21_V_per_m2": -3.26, "asymmetry": 0.06, "Vzz_axis": "at 52° to its shortest bond (to Hf)", "isotope": "33S", "quadrupole_coupling_size_MHz": 5.46, "highest_NQR_line_MHz": 2.73}, "S2": {"Vzz_1e21_V_per_m2": -3.25, "asymmetry": 0.04, "Vzz_axis": "at 52° to its shortest bond (to Hf)", "isotope": "33S", "quadrupole_coupling_size_MHz": 5.45, "highest_NQR_line_MHz": 2.73}, "S3": {"Vzz_1e21_V_per_m2": -3.26, "asymmetry": 0.02, "Vzz_axis": "at 52° to its shortest bond (to Hf)", "isotope": "33S", "quadrupole_coupling_size_MHz": 5.47, "highest_NQR_line_MHz": 2.74}, "S4": {"Vzz_1e21_V_per_m2": -3.26, "asymmetry": 0.04, "Vzz_axis": "at 52° to its shortest bond (to Hf)", "isotope": "33S", "quadrupole_coupling_size_MHz": 5.47, "highest_NQR_line_MHz": 2.73}}}, "ground_state": {"method": "r²SCAN+rVV10", "program": "dft", "energy_above_hull_meV_per_atom": 87, "magnetic_order": "antiferromagnetic"}, "notes_on_the_results": {"notes": ["By Löwdin's projections, S1's p orbital along the axis of Vzz holds 1.57 electrons, and the two across it 1.50 each on average; S3's p orbital along the axis of Vzz holds 1.57 electrons, and the two across it 1.50 each on average; S4's p orbital along the axis of Vzz holds 1.57 electrons, and the two across it 1.50 each on average. These counts move charge from anions to cations, so they compare only between sites with like neighbours, and to about 0.03 electron. In our tests an imbalance of under 0.2 electron followed the gradient poorly.", "At Hf1, Hf2, Ta1, Ta2, Ta3, Ta4, Se1, Se2, Se3, Se4, Se5, Se6, Se7 and Se8, a coarser mesh of k-points may change the gradient by up to a quarter, or by 0.04 × 10²¹ V/m² where it is small.", "The remaining notes are on the crystal's structure and ground state.", "The crystal's structure is within 0.1 Å of space group R3m.", "The crystal's relaxation began in space group P3m1 with 9 atoms in the primitive cell, and didn't keep that symmetry.", "DFT often gives a metal weak moments that the real one lacks, so this one's may not be real.", "Against the structure on which the magnetic orders were first compared, the lowest one's relaxation strains the crystal by up to 5.6% and shifts atoms by up to 0.84 Å."]}, "run_times": {"this_property": ["r²SCAN+rVV10 single point with electric field gradients, 2 runs (36 atoms, spin-polarised): 5.0 min (72 k-points) and 11 min (120 k-points) on 16 vCPUs (AMD EPYC).", "r²SCAN+rVV10 single point (36 atoms, 192 k-points, spin-polarised): 34 min on 16 vCPUs (AMD EPYC).", "Together these used 13 vCPU-hours."]}}